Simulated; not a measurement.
{"formula": "Ba3PbHf2O9", "space_group": "P-3m1", "property": "band gap", "method": {"name": "HSE06, without phonons or spin–orbit coupling, but for the values that name the coupling", "program": "dft", "known_error": "In our tests on crystals other than halides to which it gave 4 to 6 eV, HSE06 missed 14 measured band gaps by 0.4 eV on average, nearly always too narrow, and 28 edges of absorption by as much, either way."}, "notes": ["HSE06's band edges were sought on its k-mesh, at points where the ground state's bands lie at or near their edges, and where its own levels pointed to a narrower gap. So a place that symmetry doesn't fix is usually taken from those bands, and is only rough.", "The change that spin–orbit coupling makes to the gap is from HSE06 made self-consistent with it.", "Coordinates of k are in the reciprocal axes of the conventional cell."], "structure": {"cell": {"a": 5.953, "c": 7.295}, "sites": [["Ba", "1a", 0, 0, 0], ["Ba", "2d", "1/3", "2/3", 0.336], ["Pb", "1b", 0, 0, 0.5], ["Hf", "2d", "1/3", "2/3", 0.8379], ["O", "3e", 0.5, 0, 0], ["O", "6i", 0.1702, 0.8298, 0.6719]], "relaxed_in": "r²SCAN", "starting_structure": "a calculated one from the Alexandria database"}, "values": {"band_gap_eV": 4.48, "gap_type": "indirect", "valence_top_at": "A", "conduction_bottom_at": "Γ", "least_direct_gap_eV": 4.7, "least_direct_gap_at": "near k = (0, 0, 0.1)", "band_gap_with_spin_orbit_eV": 4.48, "least_direct_gap_with_spin_orbit_eV": 4.73}, "ground_state": {"method": "r²SCAN", "program": "dft", "energy_above_hull_meV_per_atom": 0, "band_gap_eV": 3.45, "band_gap_with_spin_orbit_eV": 3.47, "magnetic_order": "none"}, "run_times": {"this_property": ["HSE06 single point with band energies, 2 runs (15 atoms): 14 s (18 k-points, bands at 1 k-point) and 18 s (36 k-points, bands at 5 k-points) on 16 vCPUs.", "HSE06+SOC single point with band energies (15 atoms, 18 k-points, bands at 1 k-point): 1.9 min on 16 vCPUs (Intel Xeon).", "Together these used 40 vCPU-minutes."]}}